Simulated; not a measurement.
{"property": "formation energy and charge levels of a defect in a 2D semiconductor or insulator", "host": "monolayer WS₂ (2H)", "formula": "WS2", "defect": "an adatom of Ge", "symbol": "Ge_ad", "series": ["Adatoms on monolayer WS₂, with what is put in changing", "Monolayers with Ge as an adatom, with the host changing"], "method": "Plane-wave PAW DFT in our DFT code, on a free-standing monolayer that repeats only in its plane, with no symmetry and no vibrations. r²SCAN+rVV10 made 96 rough relaxations in a cell of 48 sites at one k-point, from different sites, remade bonds, random moves and net spins, and from the lowest neutral shapes among 120 relaxations in the learned potential PET-MAD and in another. r²SCAN+rVV10 relaxed the lowest few at each charge in the main cell of 108 sites at Γ, and HSE06, which has no dispersion here, relaxed the lowest few of those, and each charge's shape at the next. r²SCAN+rVV10 also tried HSE06's lowest. rev-vdW-DF2 relaxed only r²SCAN+rVV10's lowest, or failing that HSE06's. Each of these three functionals has its own lattice, which is held. Forces were brought under 0.025 eV/Å. The charges from −2 to +2 were tried. The screened hybrid is a single point on HSE06's structure. It is r²SCAN with a share of exact exchange that follows the sheet's calculated screening, from 7% at short range to 100% at long range. Spin–orbit coupling is only in the values that name it, which are single points with any moment along the normal. Each listed charge's lowest state in the main cell was tested by our DFT code's search for lower electronic states. A charged cell is corrected to a lone defect by our own form of the dielectric-slab correction (after Komsa and others, Phys. Rev. X 4, 031044), with r²SCAN+rVV10's static polarisabilities and the far atoms' potentials.", "lab_check_and_known_error": "This kind missed its lab check for levels, sites and ionisation energies, and passed it for the type of doping. The levels were measured by tunnelling in Mo and W dichalcogenides on substrates, while these sheets are free, and are themselves uncertain by 0.1 to 0.35 eV. With spin–orbit shifts added, HSE06's one-electron levels missed 21 measured depths by 0.30 eV on average (14% of the gap, against a mark of 10%), mostly by being shallower, and ordered 87% of clearly different pairs rightly. Its charge transition levels missed 12 by 0.29 eV (15%), the screened hybrid's by 0.27 (14%), and both ordered only 55% rightly. HSE06 had the measured type of doping in 24 of 26 cases, and the site, shape or spin in 10 of 14, some of them measured on thicker crystals, and two hosts' ionisation energies missed by 3% on average. Before doubtful measurements were set aside those were 25 of 29, 10 of 15 and, for three hosts, 6%. No formation energy was checked against a measurement. In r²SCAN+rVV10, and mostly in Mo and W dichalcogenides, a cell about twice as large moved formation energies and levels by 0.02 eV on average (under 1% of the mean energy or gap), though a shallow carrier's can move by 0.2. In that functional VASP repeated 49 formation energies to 0.02 eV on average (0.7% of their mean size), and 99 levels to under 0.01 eV (0.3% of the gap). In 59 cases from across this kind, a search with three times the starts found an HSE06 state that was over 0.1 eV lower (4% of a typical gap) at 10 of 195 charges, by up to 0.85 eV, though at none in a Mo or W dichalcogenide.", "definitions": "A defect counts as named while its guests stay near their sites and no other atom leaves its own by most of a bond. Other defects of the same atoms, such as swaps, weren't searched in full. Charge transition levels are thermodynamic, between the lowest shapes and spins found at each charge, and include the weakly screened energy of charging a sheet in vacuum. Of the band gaps, only the screened hybrid's and G₀W₀'s have that energy too, so a level just beyond another method's edge (a negative depth) can be inside a free sheet's gap. The screened hybrid's depths can be a few tenths of an eV too large, as its gap is mostly wider than G₀W₀'s and lacks spin–orbit coupling. A substrate or a dielectric would narrow the gap, and make donors and acceptors shallower. A carrier spreads over the cell if its mean weight on the outer half of the atoms is over 60% of that on all. A charge that is only such a carrier isn't counted, and a method that doesn't hold a charge has no value for its levels. A defect that is positive at mid-gap acts as a donor, and one that is negative as an acceptor, while a neutral one may still be a deep trap. There two charges are given where a level lies within 0.1 eV, and a neutral defect's spread carrier counts as given up. The screening length is 2π times the in-plane polarisability. One-electron levels are Kohn–Sham eigenvalues above that method's valence band, aligned by the far atoms with no charge correction. They're among the ten bands on either side of the last filled one, less those that spread over the cell. Without spin or spin–orbit coupling each holds two electrons. HSE06's solid reservoirs have r²SCAN+rVV10's cells, which are scaled to its own minimum unless they hold layers, chains or molecules. In a limit that is rich in one of the host's elements, the monolayer sets the other's, and no further compound is considered. A method in which the monolayer is unstable against its elements has no such limits. Heights count from the bent sheet, and nearest atoms are in Å from the defect's middle, with z along the normal. Moments are Hirshfeld's. A small v is a vacancy.", "notes": ["At the charge -1, r²SCAN+rVV10 didn't hold a further electron at the defect.", "In r²SCAN+rVV10 the level to the charge -2 lies well inside the conduction band, and isn't listed."], "host_values": {"lattice_constants_Å": {"HSE06": [3.159], "r²SCAN+rVV10": [3.17], "rev-vdW-DF2": [3.173]}, "bonds_in_HSE06_Å": {"W–S": [2.4]}, "band_gap_eV": {"HSE06": 2.36, "screened hybrid": 2.93, "r²SCAN+rVV10": 1.97, "rev-vdW-DF2": 1.86, "r²SCAN+rVV10 with spin–orbit coupling": 1.71, "G₀W₀ from r²SCAN, on HSE06's structure": 2.7}, "valence_band_from_the_vacuum_eV": {"HSE06": -6.11, "screened hybrid": -6.43, "r²SCAN+rVV10": -5.95, "rev-vdW-DF2": -5.93, "r²SCAN+rVV10 with spin–orbit coupling": -5.72}, "static_screening_length_in_r²SCAN+rVV10_Å": 37.7, "formation_energy_eV_per_formula_unit": {"HSE06": -2.74, "r²SCAN+rVV10": -2.55, "rev-vdW-DF2": -2.49}}, "formation_energy_when_neutral_eV": {"from diamond-structure Ge": {"HSE06": 2.96, "r²SCAN+rVV10": 2.89, "rev-vdW-DF2": 2.66}}, "energy_released_as_the_free_neutral_atom_joins_the_sheet_eV": {"HSE06": 0.77, "r²SCAN+rVV10": 1.17, "rev-vdW-DF2": 1.17}, "charge_with_the_Fermi_level_at_mid_gap": {"HSE06": "0", "screened hybrid": "0", "r²SCAN+rVV10": "0", "rev-vdW-DF2": "0"}, "charges_stable_within_the_gap": {"HSE06": [1, 0], "screened hybrid": [2, 1, 0]}, "charge_transition_levels": [{"transition": "(+2/+1)", "from_the_vacuum_eV": {"HSE06": -6.12, "screened hybrid": -6.17, "r²SCAN+rVV10": -6.15, "rev-vdW-DF2": -6.18, "r²SCAN+rVV10 with spin–orbit coupling": -6.14}, "above_the_valence_band_eV": {"HSE06": 0.0, "screened hybrid": 0.26, "r²SCAN+rVV10": -0.2, "rev-vdW-DF2": -0.25, "r²SCAN+rVV10 with spin–orbit coupling": -0.42}, "below_the_conduction_band_eV": {"HSE06": 2.37, "screened hybrid": 2.67, "r²SCAN+rVV10": 2.17, "rev-vdW-DF2": 2.11, "r²SCAN+rVV10 with spin–orbit coupling": 2.13}}, {"transition": "(+1/0)", "from_the_vacuum_eV": {"HSE06": -5.12, "screened hybrid": -5.23, "r²SCAN+rVV10": -5.22, "rev-vdW-DF2": -5.25, "r²SCAN+rVV10 with spin–orbit coupling": -5.22}, "above_the_valence_band_eV": {"HSE06": 0.99, "screened hybrid": 1.2, "r²SCAN+rVV10": 0.73, "rev-vdW-DF2": 0.68, "r²SCAN+rVV10 with spin–orbit coupling": 0.5}, "below_the_conduction_band_eV": {"HSE06": 1.37, "screened hybrid": 1.72, "r²SCAN+rVV10": 1.25, "rev-vdW-DF2": 1.19, "r²SCAN+rVV10 with spin–orbit coupling": 1.21}}], "agreement_of_the_methods": "HSE06, r²SCAN+rVV10 and rev-vdW-DF2 agree on the sign of the formation energy from the elements, and span 0.30 eV, or 10% of the largest. HSE06, screened hybrid, r²SCAN+rVV10 and rev-vdW-DF2 agree on its charge at mid-gap. From the vacuum, the 4 functionals' (+2/+1) levels span 0.06 eV, or 3% of HSE06's gap. From the vacuum, the 4 functionals' (+1/0) levels span 0.13 eV, or 6% of HSE06's gap.", "states": [{"charge": 2, "method": "HSE06", "net_spin_μB": 0, "structure": "One Ge lies 1.52 Å beyond the sheet's outer plane of atoms, in line with a site of W along the normal, with 3 S at 2.44 Å and 1 W at 3.04 Å.", "Bader_charges_e": ["Ge +1.07"], "one_electron_levels_in_the_gap_eV": {"HSE06": ["1.80 (×2): empty, 34% on S, 33% on W, 32% on Ge", "2.15: empty, 78% on W, 21% on S", "2.34 (×3): empty, 51% on W, 42% on S, 7% on Ge"], "r²SCAN+rVV10 with spin–orbit coupling": ["1.09 (×2): empty", "1.25 (×2): empty", "1.49 (×2): empty", "1.53 (×2): empty", "1.65 (×2): empty"]}, "charge_correction_eV": 3.42, "nearest_atoms": ["Ge 0.00 0.00 3.14", "S 0.00 1.91 1.63", "S 1.66 -0.96 1.64", "S -1.66 -0.96 1.64", "W 0.00 0.00 0.10"]}, {"charge": 1, "method": "HSE06", "net_spin_μB": 1, "structure": "One Ge lies 1.92 Å beyond the sheet's outer plane of atoms, bridging two atoms, with 2 S at 2.48 Å.", "largest_moments_μB": ["Ge 0.72"], "Bader_charges_e": ["Ge +0.69"], "one_electron_levels_in_the_gap_eV": {"HSE06": ["0.39: up, filled, 63% on Ge, 21% on S, 16% on W", "2.01: up, empty, 38% on W, 31% on Ge, 31% on S", "2.32: up, empty, 39% on W, 32% on S, 29% on Ge", "2.02: down, empty, 34% on S, 33% on Ge, 33% on W", "2.21: down, empty, 39% on W, 31% on S, 29% on Ge"], "r²SCAN+rVV10 with spin–orbit coupling": ["0.24: filled", "1.32: empty", "1.39: empty", "1.53: empty"]}, "charge_correction_eV": 0.9, "nearest_atoms": ["Ge 0.00 0.00 3.50", "S 1.58 -0.16 1.59", "S -1.58 -0.16 1.59", "S 0.00 2.64 1.57", "S 0.00 -2.90 1.57", "W 0.00 0.80 0.02"]}, {"charge": 0, "method": "HSE06", "net_spin_μB": 2, "structure": "One Ge lies 2.35 Å beyond the sheet's outer plane of atoms, in line with a site of S along the normal, with 1 S at 2.36 Å.", "largest_moments_μB": ["Ge 1.42", "S 0.12", "W 0.09", "W 0.09", "W 0.09"], "Bader_charges_e": ["Ge +0.22"], "one_electron_levels_in_the_gap_eV": {"HSE06": ["1.13 (×2): up, filled, 69% on Ge, 18% on S, 12% on W"], "r²SCAN+rVV10 with spin–orbit coupling": ["0.77: filled", "0.84: filled"]}, "nearest_atoms": ["Ge 0.00 0.00 3.91", "S 0.00 -0.01 1.55", "S -1.58 2.73 1.56", "S 1.59 2.73 1.56", "S -3.16 0.00 1.56", "S 3.16 0.00 1.56", "S -1.57 -2.74 1.56", "S 1.58 -2.74 1.56"]}], "lowest_neutral_shapes_of_the_search": [{"method": "r²SCAN+rVV10, roughly, in the small cell", "above_the_lowest_eV": 0.0, "net_spin_μB": 2, "structure": "One Ge lies 2.32 Å beyond the sheet's outer plane of atoms, in line with a site of S along the normal, with 1 S at 2.32 Å."}, {"method": "r²SCAN+rVV10, roughly, in the small cell", "above_the_lowest_eV": 0.42, "net_spin_μB": 0, "structure": "One Ge lies 1.86 Å beyond the sheet's outer plane of atoms, bridging two atoms, with 2 S at 2.40 Å."}, {"method": "r²SCAN+rVV10, roughly, in the small cell", "above_the_lowest_eV": 1.05, "net_spin_μB": 0, "structure": "One Ge lies 1.23 Å beyond the sheet's outer plane of atoms, in a hollow, with 3 S at 2.26 and 2.48 (×2) Å and 1 W at 2.84 Å. Of the host's atoms, these have drawn apart: S–W from 2.41 to 3.34 Å."}], "run_times": ["r²SCAN+rVV10 single point in our DFT code (48 atoms): 13 s on 4 vCPUs (AMD EPYC).", "r²SCAN+rVV10 rough relaxations of the search, up to eight in turn, in our DFT code, 18 runs (49 atoms): 210 to 2,958 s each on 4 vCPUs (AMD EPYC, Intel Xeon).", "relaxations with a learned potential, and not DFT (49 atoms): 9 s on one shared H100.", "relaxations with the learned potential PET-MAD, and not DFT (49 atoms): 68 s on 16 vCPUs (Intel Xeon).", "r²SCAN+rVV10 single point in our DFT code, 5 runs (108 to 109 atoms): 21 to 164 s each on 16 vCPUs (AMD EPYC, Intel Xeon).", "r²SCAN+rVV10 relaxation in our DFT code, 8 runs (109 atoms): 42 to 373 s each on 16 vCPUs (AMD EPYC, Intel Xeon).", "HSE06 single point in our DFT code (108 atoms): 15 s on one H200.", "HSE06 relaxation in our DFT code, 5 runs (109 atoms): 12 to 36 s each on one H100.", "HSE06 relaxation in our DFT code, 2 runs (109 atoms): 144 to 558 s each on 16 vCPUs (AMD EPYC, AMD EPYC 9755).", "HSE06 search for a lower electronic state in our DFT code, 3 runs (109 atoms): 24 to 34 s each on one H100.", "r²SCAN+rVV10 search for a lower electronic state in our DFT code, 3 runs (109 atoms): 117 to 241 s each on 16 vCPUs (AMD EPYC, Intel Xeon).", "screened hybrid single point in our DFT code (108 atoms): 20 s on one H200.", "screened hybrid single point with a search for a lower electronic state in our DFT code, 3 runs (109 atoms): 28 to 69 s each on one H100.", "rev-vdW-DF2 single point in our DFT code (108 atoms): 19 s on 16 vCPUs (AMD EPYC).", "rev-vdW-DF2 relaxation with a search for a lower electronic state in our DFT code, 3 runs (109 atoms): 36 to 129 s each on 16 vCPUs (AMD EPYC).", "r²SCAN+rVV10 spin–orbit single point in our DFT code (108 atoms): 9 s on one H200.", "r²SCAN+rVV10 spin–orbit single point with a search for a lower electronic state in our DFT code, 3 runs (109 atoms): 19 to 31 s each on one H100."]}